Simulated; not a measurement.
{"formula": "PtAs2", "space_group": "Pa-3", "property": "sound speeds, the Debye temperature, and rough estimates of the thermal conductivity", "method": {"name": "Christoffel's equation for sound, starting from the crystal as relaxed in optB86b-vdW", "program": "VASP 6.6.1", "run_in": "optB86b-vdW", "by_quantity": ["Debye temperature, longitudinal speed of sound, transverse speed of sound: optB86b-vdW, from the elastic constants"], "in_general": "The elastic constants, from strained cells in the ground state's own method, give the speeds and the Debye temperature. Cahill's model gives the conductivity of a glass, and Slack's formula a rough one for the crystal, with no scattering calculated and the anharmonicity guessed from Poisson's ratio. In our test on 51 measured crystals, with r²SCAN's elastic constants, Slack's was typically off by a factor of 2.6, either way. The ground state's own program gives the stresses. Our own scripts fit the elastic constants to them, and apply the published formulas."}, "values": {"longitudinal_sound_speed_of_a_polycrystal_in_km/s": 4.98, "shear_sound_speed_of_a_polycrystal_in_km/s": 2.89, "Debye_mean_of_the_sound_speeds_in_km/s": 3.18, "highest_sound_speed_in_any_direction_in_km/s": 5.39, "lowest_sound_speed_in_any_direction_in_km/s": 2.59, "acoustic_impedance_of_a_polycrystal_in_MRayl": 52.2, "Debye_temperature_from_the_elastic_constants_in_K": 360, "least_lattice_thermal_conductivity_at_300_K_by_Cahill's_model_in_W/(m_K)": 0.79, "lattice_thermal_conductivity_at_300_K_by_Slack's_formula_in_W/(m_K)": 13.0}, "structure": {"cell": {"a": 6.025}, "sites": [["Pt", "4a", 0, 0, 0], ["As", "8c", 0.3835, 0.3835, 0.3835]], "relaxed_in": "optB86b-vdW", "starting_structure": "a measured one from the Crystallography Open Database"}, "notes_on_the_results": {"notes": ["Sound, from the elastic constants by VASP's optB86b-vdW: in a polycrystal 4.98 km/s lengthwise and 2.89 in shear, from a bulk modulus of 144 GPa, a shear modulus of 87.3 GPa and a density of 10.48 g/cm³. Its acoustic impedance is 52.2 MRayl.", "The three waves' speeds in km/s are 5.39, 2.59 and 2.59 along a. Over all directions they range from 2.59 to 5.39.", "Debye temperature: 360 K, from a mean speed of 3.18 km/s, which is over the single crystal's directions and weights the slowest waves most.", "Cahill's model gives 0.79 W/(m K) at 300 K for the conductivity that its lattice would have as a glass, which is roughly the least that it could have.", "Slack's formula gives 13 W/(m K) at 300 K, for 12 atoms in the primitive cell and a Grüneisen parameter of 1.49, which is only guessed from Poisson's ratio, 0.25. No scattering of phonons was calculated."]}, "run_times": {"this_calculation": ["The learned potential PET-OMat, finite-difference Hessian to precondition DFT's relaxation, 2 runs (12 atoms): 13 to 14 s each on 4 vCPUs (AMD EPYC).", "VASP, optB86b-vdW relaxation in a fixed cell for the elastic constants, 2 runs (12 atoms, 10×10×10 k-mesh, 3 steps): 33 to 34 min each on 16 vCPUs (AMD EPYC).", "Together these used 18 vCPU-hours."]}}